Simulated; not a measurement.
{"formula": "PtAgAu", "space_group": "P3m1", "property": "Bader charges", "method": {"name": "r²SCAN, with Bader's analysis of the density", "program": "our DFT code", "known_error": "In our tests on over 100 crystals, our DFT code's and VASP's mean charges of an element differed by 0.01 e in the median, and by about 0.3 e at most, in perchlorates, where our DFT code's match a calculation with all the electrons."}, "notes": ["A Bader charge is not an oxidation state: in a salt it's usually smaller, and in an alloy it also counts how the atoms share the space.", "Our own script averages the atoms' charges, and gives any maximum of the density on a bond between two like atoms of a non-metal or metalloid to those atoms.", "Electrons between the atoms, as in an electride, count as an atom's unless the density has a maximum there.", "The values leave out spin–orbit coupling."], "structure": {"cell": {"a": 2.829, "c": 7.138}, "sites": [["Pt", "1a", 0, 0, 0], ["Ag", "1b", "1/3", "2/3", 0.3274], ["Au", "1c", "2/3", "1/3", 0.6637]], "relaxed_in": "r²SCAN", "starting_structure": "a calculated one from the Alexandria database"}, "values": {"mean_charges_e": {"Pt": -0.17, "Ag": 0.21, "Au": -0.04}, "mean_basin_volumes_Å3": {"Pt": 17.2, "Ag": 15.1, "Au": 17.1}}, "ground_state": {"method": "r²SCAN", "program": "our DFT code", "energy_above_hull_meV_per_atom": 20, "magnetic_order": "none"}, "run_times": {"this_property": ["Our DFT code, r²SCAN single point with Bader charges (3 atoms, 4,608 k-points): 23 s on 4 vCPUs (AMD EPYC)."]}}